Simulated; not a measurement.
{"formula": "Ba3CdTa2O9", "space_group": "P-3m1", "property": "Seebeck coefficient against doping and temperature", "of": {"carriers": "electrons"}, "method": {"name": "Boltzmann equation at a constant relaxation time, on r²SCAN's bands with spin–orbit coupling", "program": "The DFT code and BoltzTraP2 26.3.1", "known_error": "In our only tests with gaps over 1 eV in r²SCAN, on three oxides and TiCoSb, whose gaps reach 2.2 eV, it fell short of all 14 measured coefficients, typically by a third."}, "notes": ["BoltzTraP2 interpolated the bands from 138 k-points that symmetry leaves distinct, and misses further points near the edges by about 3 meV.", "Each mass is that of one parabolic band with as many electrons and the same conductivity or Seebeck coefficient.", "The values without an axis are for grains of all orientations side by side.", "While one sign of carrier conducts, the coefficient depends on how the relaxation time changes with energy, and not on its length. The second set of values has scattering in proportion to the density of states, which in doped crystals missed measurements by more, nearly always falling short, and sometimes had the wrong sign.", "Doping only moves the Fermi level in the static crystal's bands, which is crude at 10²¹ per cm³. Phonon drag and polarons are left out, and whether the crystal can be so doped or so heated isn't calculated.", "The remaining notes are on the crystal's structure and ground state.", "In a wide-gap oxide of Ti, V, Nb, Ta, Mo or W, the gap in r²SCAN is typically 0 to 15% below the measured edge of absorption, by our tests.", "With spin–orbit coupling a gap in r²SCAN is usually too narrow, so it needn't be nearer the real one than the gap without."], "structure": {"cell": {"a": 5.885, "c": 7.273}, "sites": [["Ba", "1a", 0, 0, 0], ["Ba", "2d", "1/3", "2/3", 0.3369], ["Cd", "1b", 0, 0, 0.5], ["Ta", "2d", "1/3", "2/3", 0.832], ["O", "3e", 0.5, 0, 0], ["O", "6i", 0.1767, 0.8233, 0.6864]], "relaxed_in": "r²SCAN", "starting_structure": "a calculated one from the Materials Project"}, "values": {"net_doping_per_cm3": [1e+18, 1e+19, 1e+20, 1e+21], "seebeck_coefficient_microvolt_per_K": {"300 K": [-536, -340, -166, -83], "600 K": [-674, -476, -288, -148], "900 K": [-754, -557, -362, -189]}, "seebeck_coefficient_with_scattering_by_density_of_states_microvolt_per_K": {"300 K": [-460, -265, -92, -15], "600 K": [-569, -371, -183, -60], "900 K": [-648, -450, -257, -110]}, "seebeck_coefficient_by_axis_microvolt_per_K": {"a": {"300 K": [-539, -344, -169, -81], "600 K": [-675, -478, -289, -146], "900 K": [-755, -557, -362, -189]}, "c": {"300 K": [-512, -316, -138, -108], "600 K": [-660, -463, -279, -162], "900 K": [-751, -554, -361, -192]}}, "conductivity_over_relaxation_time_1e18_per_ohm_m_s": {"300 K": [0.021, 0.21, 1.9, 13], "600 K": [0.016, 0.16, 1.5, 13], "900 K": [0.013, 0.13, 1.3, 12]}, "conductivity_over_relaxation_time_by_axis_1e18_per_ohm_m_s": {"a": {"300 K": [0.028, 0.27, 2.5, 18], "600 K": [0.021, 0.21, 2.1, 17], "900 K": [0.018, 0.18, 1.8, 16]}, "c": {"300 K": [0.0075, 0.073, 0.6, 3.1], "600 K": [0.0047, 0.047, 0.44, 3.5], "900 K": [0.0039, 0.039, 0.38, 3.4]}}, "fermi_level_above_the_conduction_band_bottom_eV": {"300 K": [-0.1, -0.03, 0.04, 0.17], "600 K": [-0.26, -0.14, -0.02, 0.15], "900 K": [-0.46, -0.28, -0.1, 0.11]}, "conductivity_mass_in_electron_masses": {"300 K": [1.4, 1.4, 1.5, 2.2], "600 K": [1.8, 1.8, 1.9, 2.2], "900 K": [2.1, 2.1, 2.1, 2.3]}, "seebeck_mass_in_electron_masses": {"300 K": [1.4, 1.4, 1.5, 2.9], "600 K": [2.0, 2.0, 2.2, 3.0], "900 K": [2.5, 2.5, 2.6, 2.9]}, "highest_power_factor_over_relaxation_time_1e10_W_per_m_K2_s": {"300 K": 8.9, "600 K": 28, "900 K": 43}, "doping_at_that_power_factor_per_cm3": {"300 K": 1e+21, "600 K": 1e+21, "900 K": 1e+21}, "seebeck_coefficient_at_that_power_factor_microvolt_per_K": {"300 K": -83, "600 K": -148, "900 K": -189}, "with_a_coefficient_of_at_least_100_microvolt_per_K": {"highest_power_factor_over_relaxation_time_1e10_W_per_m_K2_s": {"300 K": 6.1}, "doping_at_that_power_factor_per_cm3": {"300 K": 4e+20}, "seebeck_coefficient_at_that_power_factor_microvolt_per_K": {"300 K": -100}}, "gap_of_these_bands_eV": 3.96}, "ground_state": {"method": "r²SCAN", "program": "dft", "energy_above_hull_meV_per_atom": 0, "magnetic_order": "none"}, "notes_on_the_results": {"notes": ["The bands have a gap of 3.96 eV, against a gap of 4.10 eV without spin–orbit coupling.", "Within 0.3 eV of their bottom, the conduction bands have minima at Γ (one valley) and at Γ (one valley, 0.19 eV higher).", "The highest power factor is sought among the dopings of 10¹⁷ to 10²¹ per cm³ that give the coefficient the carriers' own sign, and leave the Fermi level within 0.5 eV of the gap. At 300, 600 and 900 K it is still rising at one of those limits. At 300 K its coefficient is under 100 μV/K in size, so the carriers' own conduction of heat would leave a poor thermoelectric."]}, "run_times": {"this_property": ["r²SCAN+SOC single point with band energies, 2 runs (15 atoms, 4×4×4 k-mesh): 10 s (bands at 31 k-points) and 26 s (bands at 143 k-points) on 16 vCPUs.", "BoltzTraP2, band interpolation and Boltzmann transport (15 atoms, 16 bands, 138 irreducible k-points): 4 s on 4 vCPUs (AMD EPYC).", "BoltzTraP2, band interpolation and search for valleys (15 atoms, 16 bands, 138 irreducible k-points): 2 s on 4 vCPUs (AMD EPYC).", "Together these used 10 vCPU-minutes."]}}